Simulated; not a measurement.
{"formula": "Pd5Sb", "space_group": "C2/m", "property": "electric field gradients and quadrupole couplings", "method": {"name": "r²SCAN", "program": "our DFT code", "known_error": "In our tests on 74 crystals, 83 quadrupole couplings of various elements lay typically 10% from the measured ones, and within 25% four times in five, though small ones can be far off."}, "notes": ["The gradients are for atoms at rest. Vzz is the tensor's principal value of largest size. A coupling is the size of eQVzz/h, for the isotope's tabulated quadrupole moment Q (Stone, IAEA, INDC(NDS)-0833, 2021). A site's number counts its element's sites in the structure's order.", "Spin–orbit coupling is left out, which can move the gradients at and beside Sb. In our tests it moved some heavy elements' by next to nothing, and Bi's in Bi₂Se₃ by over half.", "At Pd1, Pd2, Pd3 and Pd4, a coarser mesh of k-points may change the gradient by up to a quarter, or by 0.04 × 10²¹ V/m² where it is small."], "caution": "Some of these results are doubtful; see the notes after them.", "values": {"sites": {"Pd1": {"Vzz_1e21_V_per_m2": -3.98, "asymmetry": 0.02, "isotope": "105Pd", "quadrupole_coupling_size_MHz": 63.5, "highest_NQR_line_MHz": 19.0}, "Pd2": {"Vzz_1e21_V_per_m2": 3.91, "asymmetry": 0.08, "isotope": "105Pd", "quadrupole_coupling_size_MHz": 62.4, "highest_NQR_line_MHz": 18.7}, "Pd3": {"Vzz_1e21_V_per_m2": 5.49, "asymmetry": 0.59, "isotope": "105Pd", "quadrupole_coupling_size_MHz": 87.6, "highest_NQR_line_MHz": 24.8}, "Pd4": {"Vzz_1e21_V_per_m2": 4.37, "asymmetry": 0.7, "isotope": "105Pd", "quadrupole_coupling_size_MHz": 69.7, "highest_NQR_line_MHz": 19.4}, "Sb": {"Vzz_1e21_V_per_m2": 5.36, "asymmetry": 0.51, "Vzz_axis": "at 36° to its shortest bond (to Pd)", "isotope": "121Sb", "quadrupole_coupling_size_MHz": 70.4, "highest_NQR_line_MHz": 20.2}}}, "structure": {"cell": {"a": 5.695, "b": 7.846, "c": 8.574, "beta": 94.89}, "sites": [["Pd", "4g", 0, 0.2077, 0], ["Pd", "4i", 0.2562, 0, 0.5088], ["Pd", "4i", 0.3132, 0, 0.8476], ["Pd", "8j", 0.0182, 0.2412, 0.6668], ["Sb", "4i", 0.2399, 0, 0.1965]], "relaxed_in": "r²SCAN", "starting_structure": "a calculated one, made by putting other elements into a structure from the Materials Project or the Crystallography Open Database and relaxing it with the learned potential PET-OMat"}, "ground_state": {"method": "r²SCAN", "program": "our DFT code", "energy_above_hull_meV_per_atom": 0, "magnetic_order": "none"}, "notes_on_the_results": {"notes": ["By Löwdin's projections, Sb's p orbital along the axis of Vzz holds 1.04 electrons, and the two across it 1.07 each on average. These counts move charge from anions to cations, so they compare only between sites with like neighbours, and to about 0.03 electron. In our tests an imbalance of under 0.2 electron followed the gradient poorly.", "The gradient at Pd1, Pd2, Pd3 and Pd4 is what is left of large parts that cancel. In our repeats of gradients over 0.3 × 10²¹ V/m² that passed our other checks, our DFT code's and VASP's sizes differed by over a quarter at 3 of 36 sites of Pd and 12 of 55 of Pt."]}, "run_times": {"this_property": ["Our DFT code, r²SCAN single point with electric field gradients, 2 runs (12 atoms): 15 s (486 k-points) and 27 s (1,014 k-points) on 16 vCPUs (AMD EPYC).", "Our DFT code, r²SCAN single point (12 atoms, 486 k-points): 27 s on 16 vCPUs (AMD EPYC).", "Together these used 18 vCPU-minutes."]}}